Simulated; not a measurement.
{"formula": "NiSiAsP2", "space_group": "Cm", "property": "plasma frequency and Fermi velocity", "method": {"name": "r²SCAN", "program": "The DFT code and BoltzTraP2 26.3.1", "known_error": "In our tests on 28 metals, its plasma frequencies missed the measured ones by 13% in the median and were mostly too high, most of all in the magnets Fe and FeSn, at 1.7 and 2.6 times the measured."}, "notes": ["BoltzTraP2 interpolated the bands from 694 irreducible k-points. The sums over the Fermi surface are at 300 K, without spin–orbit coupling. The plasma frequency is Drude's, unscreened. All electrons are taken to have one mean free path λ, which isn't calculated. Correlations that make electrons heavier are left out."], "values": {"plasma_frequency_eV": 4.15, "rms_fermi_velocity_1e5_m_per_s": 6.21, "resistivity_times_mean_free_path_1e-16_ohm_m2": 18.8, "lowest_plasma_frequency_eV": 3.8, "highest_plasma_frequency_eV": 4.69, "resistivity_times_mean_free_path_along_best_axis_1e-16_ohm_m2": 14.8, "resistivity_times_mean_free_path_along_worst_axis_1e-16_ohm_m2": 22.8}, "structure": {"cell": {"a": 10.046, "b": 3.607, "c": 4.818, "beta": 110.78}, "sites": [["Ni", "2a", 0, 0, 0], ["Si", "2a", 0.2309, 0, 0.3187], ["As", "2a", 0.5714, 0, 0.7507], ["P", "2a", 0.4411, 0, 0.2344], ["P", "2a", 0.7823, 0, 0.6412]], "relaxed_in": "r²SCAN", "starting_structure": "a calculated one from the Alexandria database"}, "ground_state": {"method": "r²SCAN", "program": "dft", "energy_above_hull_meV_per_atom": 74, "magnetic_order": "none"}, "notes_on_the_results": {"notes": ["The plasma frequency is 4.69 eV at 19° from [10−1], 3.89 along b and 3.80 at 22° from [101], with a root mean square of 4.15. On their own k-mesh, these sums have 0.28 states per eV and atom at the Fermi level.", "The resistivity times λ is 14.8 × 10⁻¹⁶ Ω m² at 20° from [10−1], 21.0 along b and 22.8 at 21° from [101], with a harmonic mean of 18.8."]}, "run_times": {"this_property": ["r²SCAN single point with band energies, 2 runs (5 atoms, 600 k-points): 20 s (bands at 320 k-points) and 21 s (bands at 282 k-points) on 4 vCPUs (AMD EPYC).", "r²SCAN single point with band energies (5 atoms, 600 k-points, bands at 694 k-points): 12 s on 16 vCPUs (AMD EPYC).", "BoltzTraP2, band interpolation and Boltzmann transport, 2 runs (5 atoms, 3 bands): 6 s (282 irreducible k-points) and 7 s (694 irreducible k-points) on 4 vCPUs (AMD EPYC).", "Together these used 6.8 vCPU-minutes."]}}